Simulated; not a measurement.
{"formula": "AgCoS2", "space_group": "R-3m", "property": "surface energy and band edges", "of": {"face": "(0 1 -1 5)", "terminations": ["Ag, with S at 1.05 Å beneath it as cut", "S, with Co at 0.15 Å beneath it as cut"]}, "method": {"name": "r²SCAN on a slab", "program": "dft"}, "notes": ["The cut breaks 7.0 Co–S (2.25 Å) and 3.5 Ag–S (2.38 Å) bonds per nm², for the two new faces together.", "The slab's two sides differ, so its energy and stress are their means, and any pair of numbers is in the order of the terminations.", "The slab is bare and stoichiometric. A learned potential (PET-OMat) chose its cut.", "The remaining notes are on the crystal's structure and ground state.", "r²SCAN puts Cu's and Ag's filled d levels too high, so such a compound's gap is typically 0.6 to 1.1 eV too narrow, and can close."], "caution": "Some of these results are doubtful; see the notes after them.", "structure": {"cell": {"a": 3.349, "c": 21.201}, "sites": [["Ag", "3a", 0, 0, 0], ["Co", "3b", 0, 0, 0.5], ["S", "6c", 0, 0, 0.1125]], "relaxed_in": "r²SCAN", "starting_structure": "a calculated one from the Open Quantum Materials Database", "slab": {"atoms": 36, "thickness_A": 21.5, "surface_cell": {"a": 3.35, "b": 8.72, "gamma": 78.9}}}, "values": {"mean_surface_energy_J_per_m2": null, "ionisation_energy_eV": null, "electron_affinity_eV": null}, "ground_state": {"method": "r²SCAN", "program": "dft", "energy_above_hull_meV_per_atom": 0, "magnetic_order": "none"}, "notes_on_the_results": {"notes": ["As cut, the slab has an electric field inside, from a polar cut or from charge that passes between its sides, and it wasn't relaxed. Another termination of this face needn't have one. Such a field tilts a slab's levels, and makes its energy depend on its thickness. So its figures are unreliable, and none is given as a value."], "on_the_method": {"known_error": "None applies, since it gives no value."}}, "run_times": {"this_property": ["The learned potential PET-OMat, first guess at the structure, which DFT may not use (4 atoms): 12 s on 4 vCPUs (AMD EPYC).", "The learned potential PET-OMat, screening and relaxations of candidate slabs, 3 runs (at most 128 atoms): from 50 s (1 face) to 3.7 min (12 faces) on 16 vCPUs (AMD EPYC), summing to 5.8 min.", "r²SCAN relaxation in a fixed cell, 6 runs (cell with vacuum): from 20 s (24 atoms, 28 k-points, 4 steps) to 62 s (64 atoms, 12 k-points, 4 steps) on 16 vCPUs (AMD EPYC), summing to 4.0 min.", "r²SCAN single point, 9 runs (cell with vacuum): from 15 s (48 atoms, 6 k-points) to 2.2 min (36 atoms, 119 k-points) on 16 vCPUs (AMD EPYC), summing to 7.2 min.", "r²SCAN single point, 7 runs: from 12 s (4 atoms, 468 k-points) to 63 s (4 atoms, 3,332 k-points) on 4 vCPUs (AMD EPYC), summing to 3.3 min.", "r²SCAN single point with band energies, 3 runs (cell with vacuum): from 34 s (32 atoms, 36 k-points, bands at 28 k-points) to 1.8 min (64 atoms, 20 k-points, bands at 20 k-points) on 16 vCPUs (AMD EPYC), summing to 4.1 min.", "r²SCAN single point with band energies, 2 runs (4 atoms, bands at 1 k-point): 5 s (256 k-points) and 6 s (432 k-points) on 4 vCPUs (AMD EPYC).", "HSE06 single point with band energies (4 atoms, 256 k-points, bands at 5 k-points): 12 s on 16 vCPUs (AMD EPYC).", "HSE06 single point, 3 runs (cell with vacuum): from 41 s (24 atoms, 15 k-points) to 2.5 min (48 atoms, 6 k-points) on 16 vCPUs (AMD EPYC), summing to 5.2 min.", "Together these used 7.3 vCPU-hours.", "These runs were for 4 cuts of its faces together."]}}